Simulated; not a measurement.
{"formula": "HfTaSnC", "space_group": "P-3m1", "property": "optical response and colour of a metal", "method": {"name": "r²SCAN", "program": "dft", "known_error": "In our tests on 21 metals, its reflectance near 633 nm missed the measured one by 4 percentage points in the median, but by 19 to 28 in copper, TiN and AuAl₂, and in an earlier test by 38 in VN."}, "notes": ["The spectrum is that of independent particles, without local fields or spin–orbit coupling. The free electrons' damping isn't calculated, but taken as 0.1 eV. The transitions between bands are smeared by 0.1 eV, and their lifetimes, which would smooth peaks and dips, are left out.", "A reflectance is a flat surface's at normal incidence, and the colour is that of its mirror reflection in daylight. They and ε are means over polarisations. The film is free-standing and has that mean ε, and the sunlight is AM1.5G. The sphere is far smaller than the wavelength, and a value for a range is a mean over photon energy.", "The lowest plasmon is taken as the first energy at which ε₁ rises through zero with an ε₂ under 2, or under 5 if that zero is sharp. The strongest peak of energy loss can lie far higher. Over 8 eV ε₁ often grazes zero, so the plasmon can be many eV wide, and another zero could have counted. Its energy hasn't been tested against measurement.", "The remaining notes are on the crystal's structure and ground state.", "r²SCAN puts grey tin, the reference for Sn, about 0.1 eV per atom too far below white tin, the metal (against the real difference in Mehl et al., arXiv:2010.07168). So a metal's formation energy can be about 0.1 eV too high for each Sn atom, as our fit to measured intermetallics also finds, with a wide scatter. That changes its energy above the hull only where elemental Sn is a competing phase."], "structure": {"cell": {"a": 3.295, "c": 14.004}, "sites": [["Hf", "2d", "1/3", "2/3", 0.0885], ["Ta", "2d", "1/3", "2/3", 0.4206], ["Sn", "2d", "1/3", "2/3", 0.7417], ["C", "1a", 0, 0, 0], ["C", "1b", 0, 0, 0.5]], "relaxed_in": "r²SCAN", "starting_structure": "a calculated one from the Open Quantum Materials Database"}, "values": {"unscreened_plasma_energy_of_free_electrons_eV": 4.94, "least_unscreened_plasma_energy_over_polarisations_eV": 2.77, "polarisation_of_plasmon_and_onset": "across c", "lowest_plasmon_eV": 18.84, "interband_onset_eV": null, "reflectance_percent": {"450 nm": 45, "550 nm": 46, "633 nm": 51, "650 nm": 51}, "permittivity_at_633_nm": {"ε1": 0.07, "ε2": 16}, "interband_ε2": {"0.5 eV": 44, "0.75 eV": 38, "1 eV": 34, "1.25 eV": 26, "1.5 eV": 24, "2 eV": 16, "3 eV": 15, "5 eV": 12}, "colour_CIELAB": {"L*": 74, "a*": 3, "b*": 2, "C*": 4}, "sunlight_absorbed_by_an_opaque_piece_percent": 43, "daylight_through_a_10_nm_film_percent": 29, "width_of_hyperbolic_range_eV": 0.0, "absorption_of_a_small_sphere_in_water_um2_per_um3": {"400 to 700 nm": 15, "700 to 1350 nm": 5.5}, "mean_interband_ε2_from_800_to_2500_nm": 32}, "ground_state": {"method": "r²SCAN", "program": "dft", "energy_above_hull_meV_per_atom": 71, "magnetic_order": "none"}, "notes_on_the_results": {"notes": ["The free electrons' plasma energy is 4.94 eV (5.7 across c and 2.8 along c). The plasmon is given for light polarised across c, where the crystal conducts best. That polarisation's ε₁ first rises through zero at 2.21 eV, but with an ε₂ of 13 that is too damped to count as a plasmon. The lowest zero that is sharp, or has little loss, is the plasmon at 18.84 eV.", "For light polarised across c, the ε₂ of the transitions between bands is already over 1 at 0.3 eV, the lowest energy that is looked at, so no onset is given. A clear window, in which it stays under 1 just above the plasmon, is looked for only where the plasmon lies under 5 eV.", "At 633 nm, by axis, ε is −2.1 + 16i across c and 4.3 + 18i along c. Depending on the polarisation, it reflects 52% across c and 49% along c, a contrast of 4 points by the unrounded values.", "The absorption of a small sphere of it in water has no strong, clear peak between 0.5 and 5 eV, but rises to 41 μm² per μm³ by 5 eV. The sphere's plasmon needs ε₁ near −3.5 and a small ε₂.", "From 4.10 eV to 5.43 eV, ε₁ is negative for one polarisation and positive for another, and that is the widest of several such stretches. But to count as hyperbolic it has to be larger in size than ε₂ in both, and no such range is 0.05 eV wide. Within that stretch it comes nearest at 4.44 eV, where ε is −2.5 + 12i across c and 4.6 + 9.3i along c."]}, "run_times": {"this_property": ["r²SCAN single point with independent-particle optics (8 atoms, 441 k-points, 119 bands, k·p interpolation between the k-points): 67 s on 4 vCPUs (AMD EPYC)."]}}